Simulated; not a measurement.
{"formula": "Hf2CBi", "space_group": "P6_3/mmc", "property": "relaxed structure and formation energy", "method": {"name": "r²SCAN", "program": "our DFT code", "known_error": "On compounds other than oxides and halides in our tests, it missed measured formation enthalpies by 0.06 eV per atom and volumes by 1.6% on average. Its competing phases and elements may have used any of our builds. Put on one zero, their energies agreed within 0.13 meV per atom in nine of ten, but about one magnetic run in fifty ended in another state."}, "notes": ["A learned potential took the relaxation's first steps, and DFT finished it. No distortion of lower symmetry was looked for, except any that an order of spins or orbitals brings, so the crystal may be unstable against one.", "The values with spin–orbit coupling rest on a further run, with no atom moved. All the others leave it out. In our tests on six compounds, our DFT code and VASP differed by 0.01 eV per atom on average in the coupling's effect on the formation energy.", "The hull is built from a list of measured and predicted phases of these elements, in the same method. Most of those were relaxed by a learned potential and then loosely by DFT, which in a few left the potential's cell as it was.", "In our tests the cohesive energies of 22 transition metals missed by 0.4 eV per atom on average, and a compound carries its elements' errors in proportion.", "Without spin–orbit coupling, which lowers free atoms of Tl, Pb, Bi and Po, the cohesive energy is too high.", "The states at the Fermi level are averaged over about 0.1 eV.", "Our list of phases has no other structure of this formula, so none was compared."], "structure": {"cell": {"a": 3.443, "c": 14.135}, "sites": [["Hf", "4f", "1/3", "2/3", 0.5824], ["C", "2a", 0, 0, 0], ["Bi", "2c", "1/3", "2/3", 0.25]], "relaxed_in": "r²SCAN", "before_relaxation": {"source": "a calculated one, made by putting other elements into a structure from the Materials Project or the Crystallography Open Database and relaxing it with the learned potential PET-OMat", "space_group": "P6_3/mmc", "cell": {"a": 3.463, "c": 14.148}, "sites": [["Hf", "4f", "1/3", "2/3", 0.5818], ["C", "2a", 0, 0, 0], ["Bi", "2c", "1/3", "2/3", 0.25]]}}, "values": {"formation_energy_eV_per_atom": -0.662, "energy_above_hull_meV_per_atom": 28, "cohesive_energy_eV_per_atom": 6.32, "band_gap_eV": 0.0, "states_at_fermi_level_per_eV_per_atom": 0.41, "unenhanced_sommerfeld_coefficient_mJ_per_K2_per_mol_of_atoms": 0.96, "density_g_per_cm3": 13.23, "volume_Å3_per_atom": 18.14, "magnetic_order": "none", "formation_energy_with_spin_orbit_eV_per_atom": -0.647, "band_gap_with_spin_orbit_eV": 0.0, "states_at_fermi_level_with_spin_orbit_per_eV_per_atom": 0.42, "dimensions_of_bonding": 3, "is_polar": false, "nearest_neighbours_Å": {"Hf–C": 2.3, "Hf–Bi": 3.09}, "neighbours": {"Hf": "3 C at 2.30 Å, 9 Hf (3 at 3.06 and 6 at 3.44 Å) and 3 Bi at 3.09 Å", "C": "6 Hf at 2.30 Å [CHf₆ octahedron, angles 83 to 97°]", "Bi": "6 Hf at 3.09 Å and 6 Bi at 3.44 Å [anticuboctahedron]"}, "lowest_mixture_of_other_formulas": [{"formula": "Hf6C5", "space_group": "C2/m", "share_of_atoms": 0.458, "formation_energy_eV_per_atom": -1.04, "structure_is_from": "Alexandria"}, {"formula": "HfBi", "space_group": "Cmcm", "share_of_atoms": 0.333, "formation_energy_eV_per_atom": -0.25, "structure_is_from": "the Materials Project"}, {"formula": "Hf2CBi2", "space_group": "R-3m", "share_of_atoms": 0.208, "formation_energy_eV_per_atom": -0.621, "structure_is_from": "Alexandria"}], "energy_above_that_mixture_meV_per_atom": 28}, "notes_on_the_results": {"notes": ["Through its 3 C, Hf shares edges with 3 Hf, and corners with 9 Hf (Hf–C–Hf 97 to 180°). That count leaves out Bi.", "The formation energy is relative to hcp Hf, graphite and rhombohedral Bi.", "The relaxed crystal is itself among the listed phases, one from OQMD.", "No lower state came from starting with parallel or opposed spins."]}, "run_times": {"relaxation_and_ground_state": ["Our DFT code, r²SCAN single point, 11 runs: from 5 s (8 atoms, 300 k-points, light settings) to 1.8 min (32 atoms, 108 k-points, spin-polarised, light settings) on 4 vCPUs, summing to 5.1 min.", "Our DFT code, r²SCAN relaxation (8 atoms, 363 k-points, 5 steps): 8 s on 4 vCPUs (AMD EPYC 9R45).", "Our DFT code, r²SCAN single point with band energies (8 atoms, 432 k-points, bands at 144 k-points): 18 s on 4 vCPUs (AMD EPYC 9R45).", "Our DFT code, r²SCAN single point with density of states (8 atoms, 162 k-points, 1,296-point k-mesh for the density of states): 8 s on 4 vCPUs (Intel Xeon 6975P-C).", "Our DFT code, r²SCAN+SOC single point with density of states (8 atoms, 162 k-points, 1,296-point k-mesh for the density of states): 35 s on 4 vCPUs (Intel Xeon 6975P-C).", "Together these used 25 vCPU-minutes."]}}